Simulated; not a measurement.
{"formula": "ZrCoRhZn", "space_group": "F-43m", "property": "altermagnetism and spin splitting", "method": {"name": "r²SCAN", "program": "dft", "known_error": "Its classing of a given order agreed with a second analysis for all 137 antiferromagnets in our tests, so it is as sure as the calculated order and structure."}, "notes": ["The remaining notes are on the crystal's structure and ground state.", "r²SCAN puts the magnetic metals Cr, Fe and Co too low in energy beside many of their compounds, so one that has been made can seem unstable, most of all where that element is among its competing phases.", "r²SCAN can give a metal moments that are too large, or that the real one lacks, and can choose the wrong order."], "caution": "The crystal's structure or ground state is in some doubt; see the notes after the results.", "structure": {"cell": {"a": 6.17}, "sites": [["Zr", "4a", 0, 0, 0], ["Co", "4c", 0.25, 0.25, 0.25], ["Rh", "4d", 0.75, 0.75, 0.75], ["Zn", "4b", 0.5, 0.5, 0.5]], "relaxed_in": "r²SCAN", "starting_structure": "a calculated one from the Open Quantum Materials Database"}, "values": {"is_altermagnet": false, "largest_spin_moment_within_a_sphere_μB": 1.17}, "ground_state": {"method": "r²SCAN", "program": "dft", "energy_above_hull_meV_per_atom": 60, "magnetic_order": "antiferromagnetic"}, "notes_on_the_results": {"notes": ["In the calculated order, spins are opposed in 2/3 of the Co–Co pairs at 4.36 Å and in 1/3 at 6.17 Å. The real crystal's pattern can be another.", "It isn't an altermagnet, since a translation takes one spin's atoms to the other's, which makes the two spins' bands the same at every k-point. None of the orders that were searched is one.", "The remaining notes are on the crystal's structure and ground state.", "In its magnetic order, a distortion strains the crystal by up to 1.1%, which is averaged out in the structure that is given."]}}